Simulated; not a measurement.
{"series": "Responses to fields and strains: HfO2 with 2 Y on cation sites and 2 Ta on cation sites, in a cell of 32 formula units, as a (001) film", "what_changes": "the strain", "about": "These values are gathered from the members' own records, and the series may have further members that aren't given here. A pair of members is compared in the methods that have both. The methods disagree on it if two put it in opposite orders, each by more than any stated margin, and it's otherwise too close to tell if one is within that margin. Signs are counted likewise. A percentage is null where the mean size is within the margin. Agreement between methods doesn't show that they're right.", "quantities": [{"quantity": "the polar phase's static permittivity normal to the film", "methods_and_checks": ["DFT, for one domain at 0 K, from structures that the learned potential PET-MAD proposed. Each functional has its own relaxations. Against measurements, the static permittivity of stress-free cells in r²SCAN+rVV10 had errors of −31 to +145% (8 values) in HfO2 and its alloys and −11 to +27% (6 values) in ZrO2 and its alloys."], "members": [{"member": "-2%", "r²SCAN+rVV10": 21.1, "r²SCAN": 21.6, "PBEsol": 22.0, "LDA": 20.8}, {"member": "0%", "r²SCAN+rVV10": 22.0, "r²SCAN": 22.8, "PBEsol": 22.9, "LDA": 21.5}, {"member": "2%", "r²SCAN+rVV10": 24.3, "r²SCAN": 25.9, "PBEsol": 25.3, "LDA": 23.1}], "agreement": {"margin": 0.2, "all methods": {"on_each_member's_sign": {"agree": 3, "disagree": 0}, "on_each_pair's_order": {"agree": 3, "disagree": 0}}, "r²SCAN against r²SCAN+rVV10": {"on_each_member's_sign": {"agree": 3, "disagree": 0}, "on_each_pair's_order": {"agree": 3, "disagree": 0}, "mean_difference": 0.967, "mean_absolute_difference_as_percent_of_the_mean_size": 4.3, "mean_absolute_difference_in_changes_between_members_as_percent_of_their_mean_size": 34.4}, "PBEsol against r²SCAN+rVV10": {"on_each_member's_sign": {"agree": 3, "disagree": 0}, "on_each_pair's_order": {"agree": 3, "disagree": 0}, "mean_difference": 0.933, "mean_absolute_difference_as_percent_of_the_mean_size": 4.2, "mean_absolute_difference_in_changes_between_members_as_percent_of_their_mean_size": 3.1}, "LDA against r²SCAN+rVV10": {"on_each_member's_sign": {"agree": 3, "disagree": 0}, "on_each_pair's_order": {"agree": 3, "disagree": 0}, "mean_difference": -0.667, "mean_absolute_difference_as_percent_of_the_mean_size": 3.0, "mean_absolute_difference_in_changes_between_members_as_percent_of_their_mean_size": 28.1}}}, {"quantity": "the polar phase's e33, in C/m²", "methods_and_checks": ["DFT, for one domain at 0 K, from structures that the learned potential PET-MAD proposed. Each functional has its own relaxations. Signs are for an axis along the polarisation, as counted from the fluorite structure. This quantity wasn't checked against measurements in HfO2 or ZrO2."], "members": [{"member": "-2%", "r²SCAN+rVV10": -0.84, "r²SCAN": -0.67, "PBEsol": -0.77, "LDA": -0.96}, {"member": "0%", "r²SCAN+rVV10": -1.43, "r²SCAN": -1.31, "PBEsol": -1.36, "LDA": -1.5}, {"member": "2%", "r²SCAN+rVV10": -2.13, "r²SCAN": -2.22, "PBEsol": -2.05, "LDA": -2.08}], "agreement": {"margin": 0.015, "all methods": {"on_each_member's_sign": {"agree": 3, "disagree": 0}, "on_each_pair's_order": {"agree": 3, "disagree": 0}}, "r²SCAN against r²SCAN+rVV10": {"on_each_member's_sign": {"agree": 3, "disagree": 0}, "on_each_pair's_order": {"agree": 3, "disagree": 0}, "mean_difference": 0.0667, "mean_absolute_difference_as_percent_of_the_mean_size": 8.6, "mean_absolute_difference_in_changes_between_members_as_percent_of_their_mean_size": 20.2}, "PBEsol against r²SCAN+rVV10": {"on_each_member's_sign": {"agree": 3, "disagree": 0}, "on_each_pair's_order": {"agree": 3, "disagree": 0}, "mean_difference": 0.0733, "mean_absolute_difference_as_percent_of_the_mean_size": 5.0, "mean_absolute_difference_in_changes_between_members_as_percent_of_their_mean_size": 0.8}, "LDA against r²SCAN+rVV10": {"on_each_member's_sign": {"agree": 3, "disagree": 0}, "on_each_pair's_order": {"agree": 3, "disagree": 0}, "mean_difference": -0.0467, "mean_absolute_difference_as_percent_of_the_mean_size": 5.5, "mean_absolute_difference_in_changes_between_members_as_percent_of_their_mean_size": 13.2}}}, {"quantity": "the polar phase's d33 with its plane clamped, in pm/V", "methods_and_checks": ["DFT, for one domain at 0 K, from structures that the learned potential PET-MAD proposed. Each functional has its own relaxations. Signs are for an axis along the polarisation, as counted from the fluorite structure. This quantity wasn't checked against measurements in HfO2 or ZrO2."], "members": [{"member": "-2%", "r²SCAN+rVV10": -1.98, "r²SCAN": -1.57, "PBEsol": -1.88, "LDA": -2.26}, {"member": "0%", "r²SCAN+rVV10": -3.64, "r²SCAN": -3.32, "PBEsol": -3.6, "LDA": -3.84}, {"member": "2%", "r²SCAN+rVV10": -5.97, "r²SCAN": -6.33, "PBEsol": -6.0, "LDA": -5.87}], "agreement": {"margin": 0.05, "all methods": {"on_each_member's_sign": {"agree": 3, "disagree": 0}, "on_each_pair's_order": {"agree": 3, "disagree": 0}}, "r²SCAN against r²SCAN+rVV10": {"on_each_member's_sign": {"agree": 3, "disagree": 0}, "on_each_pair's_order": {"agree": 3, "disagree": 0}, "mean_difference": 0.123, "mean_absolute_difference_as_percent_of_the_mean_size": 9.4, "mean_absolute_difference_in_changes_between_members_as_percent_of_their_mean_size": 19.3}, "PBEsol against r²SCAN+rVV10": {"on_each_member's_sign": {"agree": 3, "disagree": 0}, "on_each_pair's_order": {"agree": 3, "disagree": 0}, "mean_difference": 0.0367, "mean_absolute_difference_as_percent_of_the_mean_size": 1.5, "mean_absolute_difference_in_changes_between_members_as_percent_of_their_mean_size": 3.3}, "LDA against r²SCAN+rVV10": {"on_each_member's_sign": {"agree": 3, "disagree": 0}, "on_each_pair's_order": {"agree": 3, "disagree": 0}, "mean_difference": -0.127, "mean_absolute_difference_as_percent_of_the_mean_size": 5.0, "mean_absolute_difference_in_changes_between_members_as_percent_of_their_mean_size": 9.5}}}, {"quantity": "the monoclinic phase's static permittivity normal to the film, with its long axis (when stress-free) along the film's normal and its twofold axis in the film's plane", "methods_and_checks": ["DFT, for one domain at 0 K, from structures that the learned potential PET-MAD proposed. Each functional has its own relaxations. Against measurements, the static permittivity of stress-free cells in r²SCAN+rVV10 had errors of −31 to +145% (8 values) in HfO2 and its alloys and −11 to +27% (6 values) in ZrO2 and its alloys."], "members": [{"member": "-2%", "r²SCAN+rVV10": 14.6, "r²SCAN": 14.9, "PBEsol": 15.2, "LDA": 14.5}, {"member": "0%", "r²SCAN+rVV10": 14.9, "r²SCAN": 15.3, "PBEsol": 15.6, "LDA": 14.8}], "agreement": {"margin": 0.2, "all methods": {"on_each_member's_sign": {"agree": 2, "disagree": 0}, "on_each_pair's_order": {"agree": 1, "disagree": 0}}, "r²SCAN against r²SCAN+rVV10": {"on_each_member's_sign": {"agree": 2, "disagree": 0}, "on_each_pair's_order": {"agree": 1, "disagree": 0}, "mean_difference": 0.35, "mean_absolute_difference_as_percent_of_the_mean_size": 2.4, "mean_absolute_difference_in_changes_between_members_as_percent_of_their_mean_size": 33.3}, "PBEsol against r²SCAN+rVV10": {"on_each_member's_sign": {"agree": 2, "disagree": 0}, "on_each_pair's_order": {"agree": 1, "disagree": 0}, "mean_difference": 0.65, "mean_absolute_difference_as_percent_of_the_mean_size": 4.4, "mean_absolute_difference_in_changes_between_members_as_percent_of_their_mean_size": 33.3}, "LDA against r²SCAN+rVV10": {"on_each_member's_sign": {"agree": 2, "disagree": 0}, "on_each_pair's_order": {"agree": 1, "disagree": 0}, "mean_difference": -0.1, "mean_absolute_difference_as_percent_of_the_mean_size": 0.7, "mean_absolute_difference_in_changes_between_members_as_percent_of_their_mean_size": 0.0}}}]}